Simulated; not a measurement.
{"formula": "Ca2La3Sb3O14", "space_group": "R-3m", "property": "spin–orbit splittings at the band edges", "method": {"name": "r²SCAN with spin–orbit coupling", "program": "dft", "known_error": "In our tests on 11 semiconductors with no atom heavier than tellurium, r²SCAN's split-off energies were typically 5% under the measured ones (in Carrier and Wei, arXiv:cond-mat/0403409), while its gaps are usually too narrow, and its spin splittings have had only one test against measurement (Sakano et al., arXiv:1205.3005)."}, "notes": ["The bands, and so the gap, were made self-consistent with spin–orbit coupling, with no atom moved.", "The crystal has an inversion, which with time reversal keeps every level twofold, so no band's spins are split.", "The remaining notes are on the crystal's structure and ground state.", "The gap in r²SCAN is typically 20 to 30% too narrow, by our tests."], "structure": {"cell": {"a": 7.602, "c": 18.312}, "sites": [["Ca", "3a", 0, 0, 0], ["Ca", "3b", 0, 0, 0.5], ["La", "9d", 0.5, 0, 0.5], ["Sb", "9e", 0.5, 0, 0], ["O", "6c", 0, 0, 0.1214], ["O", "18h", 0.1328, 0.8672, 0.6814], ["O", "18h", 0.1532, 0.8468, 0.4393]], "relaxed_in": "r²SCAN", "starting_structure": "a guess, made by putting other elements into another crystal's structure, and relaxing or resizing it with learned potentials"}, "values": {"r²SCAN_gap_without_the_coupling_eV": 3.37, "r²SCAN_gap_with_the_coupling_eV": 3.31, "valence_top_at": "Γ", "conduction_bottom_at": "Γ", "valence_spin_splitting_meV": 0, "valence_spin_splitting_coefficient_α_eV_Å": 0, "conduction_spin_splitting_meV": 0, "conduction_spin_splitting_coefficient_α_eV_Å": 0}, "ground_state": {"method": "r²SCAN", "program": "dft", "energy_above_hull_meV_per_atom": 0, "magnetic_order": "none"}, "notes_on_the_results": {"notes": ["Without the coupling, neither edge is a threefold level that lies clear of the other bands, so no split-off energy is given."]}, "run_times": {"this_property": ["r²SCAN+SOC single point with band energies (22 atoms, 3×3×3 k-mesh, with a search for the band edges over many further k-points): 14 s on 16 vCPUs (AMD EPYC)."]}}